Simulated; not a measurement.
{"formula": "Rb2SbF5", "space_group": "Cmcm", "property": "dielectric response", "method": {"name": "r²SCAN perturbation theory, at 0 K", "program": "dft", "known_error": "In our tests against measurements, in r²SCAN, electronic permittivities of main-group and closed-shell compounds were typically 4% too high (65 crystals), and static ones under 20 were 4% off (85, mostly measured at room temperature)."}, "notes": ["The indices and the reflectance, at normal incidence, hold well below the gap and above the vibrations, and the polarisability is by Clausius and Mossotti's relation. A single permittivity is a mean over directions, and the single index and the reflectance follow from the mean electronic permittivity. The principal indices are listed lowest first, and the birefringence is their spread.", "Tensors have x along a and y in the plane of a and b, and a Born tensor is that of the atom at its site's listed position, with a row for each direction of the field. An element's sites are numbered in the structure's order.", "The listed frequencies are harmonic, at Γ and transverse, with each degenerate set given once. Stability away from Γ wasn't calculated.", "The values leave out spin–orbit coupling.", "The remaining notes are on the crystal's structure and ground state.", "The gap of a halide in r²SCAN is typically 25 to 35% too narrow, by our tests."], "structure": {"cell": {"a": 6.403, "b": 13.658, "c": 6.821}, "sites": [["Rb", "4c", 0, 0.0572, 0.25], ["Rb", "4c", 0, 0.7415, 0.25], ["Sb", "4c", 0, 0.411, 0.25], ["F", "4c", 0, 0.2673, 0.25], ["F", "16h", 0.2317, 0.3829, 0.0417]], "relaxed_in": "r²SCAN", "starting_structure": "a calculated one from the Materials Cloud three-dimensional crystals database, as copied in the data set Massive Atomic Diversity"}, "values": {"static_permittivity": 6.89, "electronic_permittivity": 2.32, "ionic_permittivity": 4.57, "refractive_index": 1.52, "principal_refractive_indices": [1.49, 1.539, 1.542], "birefringence": 0.052, "reflectance_below_the_gap": 0.043, "electronic_polarisability_Å3_per_formula_unit": 10.9, "static_permittivity_tensor": [[7.43, 0, 0], [0, 5.95, 0], [0, 0, 7.28]], "electronic_permittivity_tensor": [[2.37, 0, 0], [0, 2.22, 0], [0, 0, 2.38]], "born_charges_e": [{"site": "Rb1", "mean": 1.32, "tensor": [[1.42, 0, 0], [0, 1.21, 0], [0, 0, 1.34]]}, {"site": "Rb2", "mean": 1.25, "tensor": [[1.24, 0, 0], [0, 1.27, 0], [0, 0, 1.23]]}, {"site": "Sb", "mean": 3.3, "tensor": [[3.65, 0, 0], [0, 2.54, 0], [0, 0, 3.72]]}, {"site": "F1", "mean": -1.04, "tensor": [[-0.74, 0, 0], [0, -1.68, 0], [0, 0, -0.7]]}, {"site": "F2", "mean": -1.21, "tensor": [[-1.39, 0.27, 0.62], [0.17, -0.83, -0.1], [0.66, -0.23, -1.4]]}], "infrared_active_frequencies_cm-1": [44, 72, 76, 81, 99, 104, 109, 110, 134, 155, 217, 240, 278, 289, 353, 362, 440, 527], "permittivity_that_each_adds": [0.21, 0.28, 0.31, 0.66, 0.26, 0.0, 0.86, 0.37, 0.16, 0.01, 0.02, 0.22, 0.13, 0.16, 0.45, 0.38, 0.0, 0.08], "other_optical_frequencies_cm-1": [34, 48, 60, 64, 65, 67, 71, 79, 88, 91, 97, 99, 123, 129, 154, 182, 196, 203, 271, 293, 298, 351, 373, 383, 383, 415, 541], "highest_polar_longitudinal_frequency_cm-1": 559}, "ground_state": {"method": "r²SCAN", "program": "dft", "energy_above_hull_meV_per_atom": 0, "magnetic_order": "none"}, "notes_on_the_results": {"notes": ["Of the 4.57 that the ions add to the mean permittivity, 0.86 comes from the vibration at 109 cm⁻¹ (kinetic energy 62% Rb and 28% F), 0.66 from that at 81 cm⁻¹ (73% Rb, 15% Sb and 13% F) and 0.45 from that at 353 cm⁻¹ (84% F and 16% Sb). The lowest vibration that adds 0.1 or more is at 44 cm⁻¹ (53% F and 46% Rb), and adds 0.21. The polar vibrations' mean frequency, weighted by what each adds and taken over inverse squares, is 98 cm⁻¹.", "The lowest optical vibration's kinetic energy is 52% F and 47% Rb, and the highest one's 86% F and 14% Sb.", "The structure's symmetry forbids piezoelectricity."]}, "run_times": {"this_property": ["r²SCAN DFPT Γ-point phonons, permittivity and Born charges with their ground state (16 atoms, 36 k-points, further k-points of its own for the field's response): 29 s on 16 vCPUs (AMD EPYC)."]}}